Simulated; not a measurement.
{"material": "amorphous La₀.₉Zr₀.₁O₁.₁₃N₀.₂₈ on GaN", "family": "amorphous insulators on GaN and silicon carbide", "design": {"channel": "GaN", "host": "La", "guest": "Zr", "share": 0.1, "nitrogen": 0.2}, "what": "one periodic stack of amorphous La₀.₉Zr₀.₁O₁.₁₃N₀.₂₈ and GaN(0001), with two interfaces", "formula": "Ga120La37Zr4H18N133O53", "method": "Quenched from the melt with the learned potential PET-MAD, and partly relaxed in r²SCAN with the channel's inner planes held. The barriers use this stack's line-up, HSE06 edges for the channel, and dielectric-dependent PBE0 edges for the vibrating glass. The channel is two mirrored halves, whose backs are capped with hydrogen and face each other across a gap.", "check_against_measurements": {"summary": "Barriers for holes were compared with 18 photoemission values from three groups, mostly of simple oxides on GaN. A change of insulator within one group's values was 0.63 eV off, against 1.03 eV for predicting no change, but among the metal oxides alone it was hardly better than predicting no change. Barriers for electrons failed the same check (1.6 eV off, no better than no change), and oxynitrides, the interface's own dipole and the other properties are unchecked.", "properties": {"barrier for holes": {"bar": "missed, with an error in a change of 0.63 eV, where 0.5 was allowed and predicting no change gives 1.03", "least_change_taken_as_resolved": "0.65 eV"}}, "failed": {"barrier for electrons": "an error in a change of 1.63 eV, against a bar of 0.50 and 1.60 for predicting no change"}}, "known_limit": "Against 12 measured cases on GaN and SiC, ten of this method's conduction edges were within about 0.8 eV, as often high as low. MgO's was about 3 eV too low, and that of an oxide of Al and Ti 1.5 eV too high. So a change in the barrier for electrons between insulators was no better than predicting none.", "caveats": ["By our own rule, a cell is partly crystallised if its cations' strongest Bragg peak is over half a perfect crystal's. Glassy ones have 0.15 to 0.4 of it, and some lie between.", "The hybrid's gaps of these glasses can miss those of real films by about 2 eV either way. Silica's is 9.9 eV against a measured 8.9 (Afanas'ev and Stesmans, 2000), and MgO's barriers on GaN are 2.3 eV for holes and 0.1 for electrons, against a measured 1.2 and 2.8 (Supardan and colleagues, 2019)."], "against_photoemission": "This very pair wasn't compared. In the check's La₂O₃ on GaN, the barrier for holes is 0.97 eV below one group's measured value. Nitrogen moves the valence edge, and this design may miss by another amount.", "quench_ps": 13.8, "partly_crystallised": false, "strongest_bragg_peak_of_the_cations": 0.379, "barriers_ev": {"electrons": 1.079, "holes": -0.597}, "r2scan_gap_at_one_k_point_ev": 0.019, "largest_force_left_ev_angstrom": 0.282, "structure_from_learned_potential": {"lattice_angstrom": [[9.567, 5.524, 0.0], [-9.567, 5.524, 0.0], [0.0, 0.0, 48.693]], "sites_fractional": [["Ga", 0.0019, 0.5, 0.5668], ["Ga", 0.1692, 0.8392, 0.5674], ["Ga", 0.0039, 0.0042, 0.5787], ["Ga", 0.1672, 0.3304, 0.5794], ["Ga", 0.3343, 0.669, 0.578], ["Ga", 0.3333, 0.1712, 0.5759], ["Ga", 0.4931, 0.4991, 0.5772], ["Ga", 0.6725, 0.8347, 0.5778], ["Ga", 0.5033, 0.0056, 0.5767], ["Ga", 0.6606, 0.3358, 0.5752], ["Ga", 0.8457, 0.6658, 0.5784], ["Ga", 0.8341, 0.1741, 0.5753], ["N", 0.169, 0.6703, 0.5626], ["N", 0.3371, 0.0049, 0.5626], ["N", 0.1653, 0.1673, 0.5635], ["N", 0.3271, 0.5007, 0.564], ["N", 0.503, 0.8352, 0.5648], ["N", 0.4961, 0.3363, 0.5623], ["N", 0.6732, 0.6657, 0.5657], ["N", 0.8367, 0.0042, 0.5646], ["N", 0.6662, 0.171, 0.5627], ["N", 0.834, 0.4991, 0.5622], ["N", 0.0002, 0.837, 0.5634], ["N", 0.0064, 0.3352, 0.5625], ["Ga", 0.1695, 0.6673, 0.5207], ["Ga", 0.3369, 0.0037, 0.5216], ["Ga", 0.1662, 0.1669, 0.5233], ["Ga", 0.3321, 0.4992, 0.5235], ["Ga", 0.501, 0.8337, 0.5236], ["Ga", 0.4991, 0.3342, 0.5225], ["Ga", 0.6668, 0.6662, 0.524], ["Ga", 0.8337, 0.9999, 0.5235], ["Ga", 0.6667, 0.1673, 0.5226], ["Ga", 0.8306, 0.4998, 0.5215], ["Ga", 0.997, 0.834, 0.5221], ["Ga", 0.0014, 0.3306, 0.5217], ["N", 0.0, 0.5, 0.5097], ["N", 0.1667, 0.8333, 0.5097], ["N", 0.0, 0.0, 0.5097], ["N", 0.1667, 0.3333, 0.5097], ["N", 0.3333, 0.6667, 0.5097], ["N", 0.3333, 0.1667, 0.5097], ["N", 0.5, 0.5, 0.5097], ["N", 0.6667, 0.8333, 0.5097], ["N", 0.5, 0.0, 0.5097], ["N", 0.6667, 0.3333, 0.5097], ["N", 0.8333, 0.6667, 0.5097], ["N", 0.8333, 0.1667, 0.5097], ["Ga", 0.0, 0.5, 0.4695], ["Ga", 0.1667, 0.8333, 0.4695], ["Ga", 0.0, 0.0, 0.4695], ["Ga", 0.1667, 0.3333, 0.4695], ["Ga", 0.3333, 0.6667, 0.4695], ["Ga", 0.3333, 0.1667, 0.4695], ["Ga", 0.5, 0.5, 0.4695], ["Ga", 0.6667, 0.8333, 0.4695], ["Ga", 0.5, 0.0, 0.4695], ["Ga", 0.6667, 0.3333, 0.4695], ["Ga", 0.8333, 0.6667, 0.4695], ["Ga", 0.8333, 0.1667, 0.4695], ["N", 0.1667, 0.6667, 0.4564], ["N", 0.3333, 1.0, 0.4564], ["N", 0.1667, 0.1667, 0.4564], ["N", 0.3333, 0.5, 0.4564], ["N", 0.5, 0.8333, 0.4564], ["N", 0.5, 0.3333, 0.4564], ["N", 0.6667, 0.6667, 0.4564], ["N", 0.8333, 1.0, 0.4564], ["N", 0.6667, 0.1667, 0.4564], ["N", 0.8333, 0.5, 0.4564], ["N", 0.0, 0.8333, 0.4564], ["N", 1.0, 0.3333, 0.4564], ["Ga", 0.1667, 0.6667, 0.4162], ["Ga", 0.3333, 1.0, 0.4162], ["Ga", 0.1667, 0.1667, 0.4162], ["Ga", 0.3333, 0.5, 0.4162], ["Ga", 0.5, 0.8333, 0.4162], ["Ga", 0.5, 0.3333, 0.4162], ["Ga", 0.6667, 0.6667, 0.4162], ["Ga", 0.8333, 1.0, 0.4162], ["Ga", 0.6667, 0.1667, 0.4162], ["Ga", 0.8333, 0.5, 0.4162], ["Ga", 0.0, 0.8333, 0.4162], ["Ga", 1.0, 0.3333, 0.4162], ["N", 0.0, 0.5, 0.4031], ["N", 0.1667, 0.8333, 0.4031], ["N", 0.0, 0.0, 0.4031], ["N", 0.1667, 0.3333, 0.4031], ["N", 0.3333, 0.6667, 0.4031], ["N", 0.3333, 0.1667, 0.4031], ["N", 0.5, 0.5, 0.4031], ["N", 0.6667, 0.8333, 0.4031], ["N", 0.5, 0.0, 0.4031], ["N", 0.6667, 0.3333, 0.4031], ["N", 0.8333, 0.6667, 0.4031], ["N", 0.8333, 0.1667, 0.4031], ["Ga", 0.0, 0.5, 0.3629], ["Ga", 0.1667, 0.8333, 0.3629], ["Ga", 0.0, 0.0, 0.3629], ["Ga", 0.1667, 0.3333, 0.3629], ["Ga", 0.3333, 0.6667, 0.3629], ["Ga", 0.3333, 0.1667, 0.3629], ["Ga", 0.5, 0.5, 0.3629], ["Ga", 0.6667, 0.8333, 0.3629], ["Ga", 0.5, 0.0, 0.3629], ["Ga", 0.6667, 0.3333, 0.3629], ["Ga", 0.8333, 0.6667, 0.3629], ["Ga", 0.8333, 0.1667, 0.3629], ["N", 0.1667, 0.6667, 0.3497], ["N", 0.3333, 1.0, 0.3497], ["N", 0.1667, 0.1667, 0.3497], ["N", 0.3333, 0.5, 0.3497], ["N", 0.5, 0.8333, 0.3497], ["N", 0.5, 0.3333, 0.3497], ["N", 0.6667, 0.6667, 0.3497], ["N", 0.8333, 1.0, 0.3497], ["N", 0.6667, 0.1667, 0.3497], ["N", 0.8333, 0.5, 0.3497], ["N", 0.0, 0.8333, 0.3497], ["N", 1.0, 0.3333, 0.3497], ["H", 0.3333, 1.0, 0.3288], ["H", 0.1667, 0.1667, 0.3288], ["H", 0.3333, 0.5, 0.3288], ["H", 0.5, 0.8333, 0.3288], ["H", 0.6667, 0.6667, 0.3288], ["H", 0.6667, 0.1667, 0.3288], ["H", 0.8333, 0.5, 0.3288], ["H", 0.0, 0.8333, 0.3288], ["H", 1.0, 0.3333, 0.3288], ["Ga", 0.9997, 0.5049, 0.0007], ["Ga", 0.1666, 0.8312, 0.0066], ["Ga", 0.0051, 0.9971, 0.9986], ["Ga", 0.1572, 0.3244, 0.0004], ["Ga", 0.3434, 0.6625, 0.998], ["Ga", 0.3359, 0.1749, 0.9984], ["Ga", 0.4993, 0.4997, 0.009], ["Ga", 0.6689, 0.8423, 0.9959], ["Ga", 0.4937, 0.9915, 0.9982], ["Ga", 0.6715, 0.3259, 0.9955], ["Ga", 0.8216, 0.6588, 0.997], ["Ga", 0.8324, 0.1639, 0.0113], ["N", 0.1748, 0.6669, 0.0127], ["N", 0.3326, 0.0042, 0.0118], ["N", 0.167, 0.1639, 0.0131], ["N", 0.3256, 0.4901, 0.014], ["N", 0.5011, 0.8322, 0.0128], ["N", 0.5075, 0.3333, 0.0123], ["N", 0.6654, 0.6731, 0.0124], ["N", 0.8401, 0.9982, 0.0135], ["N", 0.6599, 0.1584, 0.0133], ["N", 0.8283, 0.4974, 0.012], ["N", 0.9936, 0.8243, 0.0117], ["N", 0.9986, 0.3373, 0.0142], ["Ga", 0.1684, 0.6656, 0.0539], ["Ga", 0.3351, 0.0022, 0.0536], ["Ga", 0.1668, 0.1661, 0.0533], ["Ga", 0.3306, 0.4994, 0.0545], ["Ga", 0.5007, 0.8333, 0.0527], ["Ga", 0.5012, 0.3311, 0.0537], ["Ga", 0.6693, 0.6704, 0.0537], ["Ga", 0.8338, 0.996, 0.0543], ["Ga", 0.6625, 0.166, 0.0542], ["Ga", 0.8317, 0.4996, 0.0525], ["Ga", 0.9975, 0.8319, 0.0535], ["Ga", 0.0027, 0.3366, 0.055], ["N", 0.0, 0.5, 0.0665], ["N", 0.1667, 0.8333, 0.0665], ["N", 0.0, 0.0, 0.0665], ["N", 0.1667, 0.3333, 0.0665], ["N", 0.3333, 0.6667, 0.0665], ["N", 0.3333, 0.1667, 0.0665], ["N", 0.5, 0.5, 0.0665], ["N", 0.6667, 0.8333, 0.0665], ["N", 0.5, 0.0, 0.0665], ["N", 0.6667, 0.3333, 0.0665], ["N", 0.8333, 0.6667, 0.0665], ["N", 0.8333, 0.1667, 0.0665], ["Ga", 0.0, 0.5, 0.1067], ["Ga", 0.1667, 0.8333, 0.1067], ["Ga", 0.0, 0.0, 0.1067], ["Ga", 0.1667, 0.3333, 0.1067], ["Ga", 0.3333, 0.6667, 0.1067], ["Ga", 0.3333, 0.1667, 0.1067], ["Ga", 0.5, 0.5, 0.1067], ["Ga", 0.6667, 0.8333, 0.1067], ["Ga", 0.5, 0.0, 0.1067], ["Ga", 0.6667, 0.3333, 0.1067], ["Ga", 0.8333, 0.6667, 0.1067], ["Ga", 0.8333, 0.1667, 0.1067], ["N", 0.1667, 0.6667, 0.1198], ["N", 0.3333, 1.0, 0.1198], ["N", 0.1667, 0.1667, 0.1198], ["N", 0.3333, 0.5, 0.1198], ["N", 0.5, 0.8333, 0.1198], ["N", 0.5, 0.3333, 0.1198], ["N", 0.6667, 0.6667, 0.1198], ["N", 0.8333, 1.0, 0.1198], ["N", 0.6667, 0.1667, 0.1198], ["N", 0.8333, 0.5, 0.1198], ["N", 0.0, 0.8333, 0.1198], ["N", 1.0, 0.3333, 0.1198], ["Ga", 0.1667, 0.6667, 0.16], ["Ga", 0.3333, 1.0, 0.16], ["Ga", 0.1667, 0.1667, 0.16], ["Ga", 0.3333, 0.5, 0.16], ["Ga", 0.5, 0.8333, 0.16], ["Ga", 0.5, 0.3333, 0.16], ["Ga", 0.6667, 0.6667, 0.16], ["Ga", 0.8333, 1.0, 0.16], ["Ga", 0.6667, 0.1667, 0.16], ["Ga", 0.8333, 0.5, 0.16], ["Ga", 0.0, 0.8333, 0.16], ["Ga", 1.0, 0.3333, 0.16], ["N", 0.0, 0.5, 0.1732], ["N", 0.1667, 0.8333, 0.1732], ["N", 0.0, 0.0, 0.1732], ["N", 0.1667, 0.3333, 0.1732], ["N", 0.3333, 0.6667, 0.1732], ["N", 0.3333, 0.1667, 0.1732], ["N", 0.5, 0.5, 0.1732], ["N", 0.6667, 0.8333, 0.1732], ["N", 0.5, 0.0, 0.1732], ["N", 0.6667, 0.3333, 0.1732], ["N", 0.8333, 0.6667, 0.1732], ["N", 0.8333, 0.1667, 0.1732], ["Ga", 0.0, 0.5, 0.2134], ["Ga", 0.1667, 0.8333, 0.2134], ["Ga", 0.0, 0.0, 0.2134], ["Ga", 0.1667, 0.3333, 0.2134], ["Ga", 0.3333, 0.6667, 0.2134], ["Ga", 0.3333, 0.1667, 0.2134], ["Ga", 0.5, 0.5, 0.2134], ["Ga", 0.6667, 0.8333, 0.2134], ["Ga", 0.5, 0.0, 0.2134], ["Ga", 0.6667, 0.3333, 0.2134], ["Ga", 0.8333, 0.6667, 0.2134], ["Ga", 0.8333, 0.1667, 0.2134], ["N", 0.1667, 0.6667, 0.2265], ["N", 0.3333, 1.0, 0.2265], ["N", 0.1667, 0.1667, 0.2265], ["N", 0.3333, 0.5, 0.2265], ["N", 0.5, 0.8333, 0.2265], ["N", 0.5, 0.3333, 0.2265], ["N", 0.6667, 0.6667, 0.2265], ["N", 0.8333, 1.0, 0.2265], ["N", 0.6667, 0.1667, 0.2265], ["N", 0.8333, 0.5, 0.2265], ["N", 0.0, 0.8333, 0.2265], ["N", 1.0, 0.3333, 0.2265], ["H", 0.3333, 1.0, 0.2474], ["H", 0.1667, 0.1667, 0.2474], ["H", 0.3333, 0.5, 0.2474], ["H", 0.5, 0.8333, 0.2474], ["H", 0.6667, 0.6667, 0.2474], ["H", 0.6667, 0.1667, 0.2474], ["H", 0.8333, 0.5, 0.2474], ["H", 0.0, 0.8333, 0.2474], ["H", 1.0, 0.3333, 0.2474], ["Zr", 0.6802, 0.7166, 0.7646], ["La", 0.494, 0.1482, 0.9294], ["O", 0.6721, 0.2067, 0.7869], ["La", 0.9384, 0.2097, 0.8774], ["N", 0.526, 0.9834, 0.7271], ["O", 0.1067, 0.29, 0.9634], ["O", 0.7788, 0.8358, 0.8648], ["La", 0.1144, 0.7792, 0.6442], ["O", 0.715, 0.1938, 0.6623], ["O", 0.467, 0.6864, 0.7676], ["La", 0.6672, 0.612, 0.6361], ["O", 0.1837, 0.3087, 0.7654], ["O", 0.9698, 0.7717, 0.6799], ["N", 0.698, 0.9006, 0.9588], ["N", 0.3832, 0.6368, 0.9612], ["O", 0.1541, 0.3044, 0.6179], ["O", 0.3281, 0.1694, 0.6136], ["La", 0.5, 0.4998, 0.9402], ["N", 0.2726, 0.6472, 0.8314], ["La", 0.74, 0.1509, 0.7081], ["La", 0.264, 0.4966, 0.6476], ["La", 0.1695, 0.8544, 0.8956], ["O", 0.6872, 0.8408, 0.6165], ["N", 0.1496, 0.3271, 0.8563], ["O", 0.1446, 0.968, 0.8558], ["La", 0.0205, 0.5201, 0.8276], ["N", 0.3305, 0.9705, 0.7848], ["La", 0.2881, 0.2253, 0.8627], ["La", 0.8866, 0.8903, 0.7061], ["O", 0.9332, 0.3482, 0.9134], ["La", 0.854, 0.4019, 0.6363], ["La", 0.8372, 0.4946, 0.9313], ["O", 0.0174, 0.0041, 0.6172], ["O", 0.0238, 0.0977, 0.6729], ["O", 0.5698, 0.7004, 0.9129], ["La", 0.6139, 0.228, 0.8326], ["La", 0.7843, 0.4419, 0.7702], ["O", 0.6428, 0.695, 0.7216], ["O", 0.115, 0.9941, 0.7305], ["O", 0.7509, 0.1254, 0.8462], ["O", 0.0668, 0.0372, 0.7938], ["N", 0.6827, 0.2863, 0.9578], ["La", 0.1672, 0.2334, 0.7141], ["Zr", 0.1844, 0.1485, 0.6427], ["O", 0.6149, 0.4287, 0.9089], ["O", 0.7735, 0.6403, 0.9595], ["La", 0.0823, 0.819, 0.7664], ["O", 0.4981, 0.0221, 0.6143], ["O", 0.0142, 0.5312, 0.9635], ["Zr", 0.4899, 0.8159, 0.9365], ["La", 0.9506, 0.1568, 0.7781], ["O", 0.2501, 0.0799, 0.9115], ["La", 0.2184, 0.546, 0.7563], ["O", 0.6354, 0.0302, 0.9133], ["O", 0.6451, 0.4396, 0.6678], ["N", 0.0527, 0.5598, 0.6606], ["La", 0.1671, 0.5068, 0.9362], ["La", 0.4743, 0.7572, 0.7076], ["La", 0.3022, 0.1724, 0.7763], ["O", 0.4587, 0.9656, 0.9604], ["La", 0.5058, 0.4571, 0.701], ["O", 0.2591, 0.0358, 0.6634], ["La", 0.9444, 0.8771, 0.8283], ["O", 0.8515, 0.6839, 0.7484], ["O", 0.3952, 0.27, 0.8193], ["O", 0.4776, 0.4933, 0.8583], ["O", 0.3094, 0.6817, 0.6155], ["La", 0.9709, 0.5873, 0.7045], ["La", 0.5352, 0.9574, 0.7735], ["O", 0.971, 0.0953, 0.9163], ["O", 0.7859, 0.4438, 0.848], ["O", 0.3497, 0.2237, 0.9609], ["O", 0.4914, 0.6382, 0.6663], ["La", 0.5012, 0.8531, 0.6405], ["O", 0.7114, 0.935, 0.6819], ["N", 0.3078, 0.7366, 0.9087], ["O", 0.9923, 0.4346, 0.7836], ["O", 0.7599, 0.9134, 0.7797], ["O", 0.4684, 0.5088, 0.6142], ["O", 0.2965, 0.4938, 0.7147], ["O", 0.8091, 0.3808, 0.7279], ["La", 0.5057, 0.1977, 0.6443], ["O", 0.3867, 0.2499, 0.7273], ["N", 0.6424, 0.5729, 0.7938], ["O", 0.9246, 0.1291, 0.7313], ["La", 0.708, 0.5856, 0.8699], ["O", 0.0348, 0.993, 0.9611], ["La", 0.4318, 0.5162, 0.8116], ["La", 0.3086, 0.9676, 0.7099], ["La", 0.3226, 0.5648, 0.8751], ["O", 0.3523, 0.8371, 0.6747], ["O", 0.8526, 0.2186, 0.6119], ["La", 0.2819, 0.8795, 0.8288], ["Zr", 0.164, 0.1697, 0.9372], ["O", 0.3037, 0.3168, 0.6688], ["O", 0.4559, 0.0468, 0.8612], ["O", 0.6525, 0.3649, 0.6122], ["O", 0.2822, 0.37, 0.917], ["O", 0.8938, 0.6542, 0.6151], ["N", 0.4161, 0.7427, 0.8379], ["La", 0.8111, 0.1504, 0.9462], ["La", 0.8481, 0.0549, 0.641], ["N", 0.0296, 0.7272, 0.8144], ["La", 0.5944, 0.9165, 0.8674], ["La", 0.8311, 0.8451, 0.9281], ["N", 0.171, 0.7146, 0.7339], ["O", 0.9325, 0.7101, 0.903]]}, "structure_after_r2scan": {"lattice_angstrom": [[9.567, 5.524, 0.0], [-9.567, 5.524, 0.0], [0.0, 0.0, 48.693]], "sites_fractional": [["Ga", 0.0029, 0.5007, 0.568], ["Ga", 0.1697, 0.8392, 0.5755], ["Ga", 0.003, 0.0032, 0.5785], ["Ga", 0.1682, 0.3308, 0.5794], ["Ga", 0.3327, 0.6672, 0.5781], ["Ga", 0.3337, 0.1699, 0.5759], ["Ga", 0.4958, 0.4998, 0.5774], ["Ga", 0.6725, 0.8349, 0.5778], ["Ga", 0.5018, 0.0048, 0.5769], ["Ga", 0.6603, 0.3334, 0.5755], ["Ga", 0.8452, 0.6661, 0.578], ["Ga", 0.8348, 0.1762, 0.5754], ["N", 0.1692, 0.6709, 0.5626], ["N", 0.3361, 0.0037, 0.5627], ["N", 0.1657, 0.1674, 0.5633], ["N", 0.329, 0.5004, 0.5639], ["N", 0.5025, 0.8342, 0.5647], ["N", 0.4969, 0.3364, 0.5622], ["N", 0.6736, 0.6669, 0.565], ["N", 0.8364, 0.0056, 0.5644], ["N", 0.6659, 0.1696, 0.5624], ["N", 0.8335, 0.4978, 0.5622], ["N", 0.001, 0.837, 0.5634], ["N", 0.0076, 0.3359, 0.5622], ["Ga", 0.1696, 0.6693, 0.522], ["Ga", 0.3344, 0.0013, 0.5228], ["Ga", 0.1663, 0.1668, 0.5236], ["Ga", 0.3321, 0.4994, 0.5239], ["Ga", 0.5007, 0.8336, 0.524], ["Ga", 0.4989, 0.3339, 0.5228], ["Ga", 0.6674, 0.6665, 0.5242], ["Ga", 0.834, 0.0001, 0.5238], ["Ga", 0.666, 0.1667, 0.5228], ["Ga", 0.831, 0.4998, 0.522], ["Ga", 0.9996, 0.8343, 0.5232], ["Ga", 0.0018, 0.3314, 0.5221], ["N", 0.0, 0.5, 0.5097], ["N", 0.1667, 0.8333, 0.5097], ["N", 0.0, 0.0, 0.5097], ["N", 0.1667, 0.3333, 0.5097], ["N", 0.3333, 0.6667, 0.5097], ["N", 0.3333, 0.1667, 0.5097], ["N", 0.5, 0.5, 0.5097], ["N", 0.6667, 0.8333, 0.5097], ["N", 0.5, 0.0, 0.5097], ["N", 0.6667, 0.3333, 0.5097], ["N", 0.8333, 0.6667, 0.5097], ["N", 0.8333, 0.1667, 0.5097], ["Ga", 0.0, 0.5, 0.4695], ["Ga", 0.1667, 0.8333, 0.4695], ["Ga", 0.0, 0.0, 0.4695], ["Ga", 0.1667, 0.3333, 0.4695], ["Ga", 0.3333, 0.6667, 0.4695], ["Ga", 0.3333, 0.1667, 0.4695], ["Ga", 0.5, 0.5, 0.4695], ["Ga", 0.6667, 0.8333, 0.4695], ["Ga", 0.5, 0.0, 0.4695], ["Ga", 0.6667, 0.3333, 0.4695], ["Ga", 0.8333, 0.6667, 0.4695], ["Ga", 0.8333, 0.1667, 0.4695], ["N", 0.1667, 0.6667, 0.4564], ["N", 0.3333, 1.0, 0.4564], ["N", 0.1667, 0.1667, 0.4564], ["N", 0.3333, 0.5, 0.4564], ["N", 0.5, 0.8333, 0.4564], ["N", 0.5, 0.3333, 0.4564], ["N", 0.6667, 0.6667, 0.4564], ["N", 0.8333, 1.0, 0.4564], ["N", 0.6667, 0.1667, 0.4564], ["N", 0.8333, 0.5, 0.4564], ["N", 0.0, 0.8333, 0.4564], ["N", 1.0, 0.3333, 0.4564], ["Ga", 0.1667, 0.6667, 0.4162], ["Ga", 0.3333, 1.0, 0.4162], ["Ga", 0.1667, 0.1667, 0.4162], ["Ga", 0.3333, 0.5, 0.4162], ["Ga", 0.5, 0.8333, 0.4162], ["Ga", 0.5, 0.3333, 0.4162], ["Ga", 0.6667, 0.6667, 0.4162], ["Ga", 0.8333, 1.0, 0.4162], ["Ga", 0.6667, 0.1667, 0.4162], ["Ga", 0.8333, 0.5, 0.4162], ["Ga", 0.0, 0.8333, 0.4162], ["Ga", 1.0, 0.3333, 0.4162], ["N", 0.0, 0.5, 0.4031], ["N", 0.1667, 0.8333, 0.4031], ["N", 0.0, 0.0, 0.4031], ["N", 0.1667, 0.3333, 0.4031], ["N", 0.3333, 0.6667, 0.4031], ["N", 0.3333, 0.1667, 0.4031], ["N", 0.5, 0.5, 0.4031], ["N", 0.6667, 0.8333, 0.4031], ["N", 0.5, 0.0, 0.4031], ["N", 0.6667, 0.3333, 0.4031], ["N", 0.8333, 0.6667, 0.4031], ["N", 0.8333, 0.1667, 0.4031], ["Ga", 0.0, 0.5, 0.3629], ["Ga", 0.1667, 0.8333, 0.3629], ["Ga", 0.0, 0.0, 0.3629], ["Ga", 0.1667, 0.3333, 0.3629], ["Ga", 0.3333, 0.6667, 0.3629], ["Ga", 0.3333, 0.1667, 0.3629], ["Ga", 0.5, 0.5, 0.3629], ["Ga", 0.6667, 0.8333, 0.3629], ["Ga", 0.5, 0.0, 0.3629], ["Ga", 0.6667, 0.3333, 0.3629], ["Ga", 0.8333, 0.6667, 0.3629], ["Ga", 0.8333, 0.1667, 0.3629], ["N", 0.1667, 0.6667, 0.3497], ["N", 0.3333, 1.0, 0.3497], ["N", 0.1667, 0.1667, 0.3497], ["N", 0.3333, 0.5, 0.3497], ["N", 0.5, 0.8333, 0.3497], ["N", 0.5, 0.3333, 0.3497], ["N", 0.6667, 0.6667, 0.3497], ["N", 0.8333, 1.0, 0.3497], ["N", 0.6667, 0.1667, 0.3497], ["N", 0.8333, 0.5, 0.3497], ["N", 0.0, 0.8333, 0.3497], ["N", 1.0, 0.3333, 0.3497], ["H", 0.3333, 1.0, 0.3288], ["H", 0.1667, 0.1667, 0.3288], ["H", 0.3333, 0.5, 0.3288], ["H", 0.5, 0.8333, 0.3288], ["H", 0.6667, 0.6667, 0.3288], ["H", 0.6667, 0.1667, 0.3288], ["H", 0.8333, 0.5, 0.3288], ["H", 0.0, 0.8333, 0.3288], ["H", 1.0, 0.3333, 0.3288], ["Ga", 0.9982, 0.5057, 0.0003], ["Ga", 0.1665, 0.8317, 0.0055], ["Ga", 0.005, 0.9983, 0.9987], ["Ga", 0.1599, 0.3278, 0.0001], ["Ga", 0.3417, 0.6611, 0.9975], ["Ga", 0.3364, 0.1765, 0.9982], ["Ga", 0.4995, 0.4996, 0.0002], ["Ga", 0.6674, 0.8404, 0.9961], ["Ga", 0.4925, 0.9905, 0.9974], ["Ga", 0.6671, 0.3252, 0.9955], ["Ga", 0.8203, 0.66, 0.9976], ["Ga", 0.8328, 0.1645, 0.0106], ["N", 0.1731, 0.6673, 0.0128], ["N", 0.3322, 0.0041, 0.0118], ["N", 0.1668, 0.165, 0.0131], ["N", 0.3264, 0.4916, 0.0138], ["N", 0.499, 0.8319, 0.0128], ["N", 0.5061, 0.3316, 0.0128], ["N", 0.6653, 0.6737, 0.0129], ["N", 0.8404, 0.9997, 0.0136], ["N", 0.6601, 0.1572, 0.013], ["N", 0.8276, 0.4976, 0.0122], ["N", 0.9949, 0.826, 0.0121], ["N", 0.998, 0.3378, 0.014], ["Ga", 0.1688, 0.6657, 0.0533], ["Ga", 0.3351, 0.0028, 0.053], ["Ga", 0.1673, 0.1666, 0.0529], ["Ga", 0.333, 0.4994, 0.0532], ["Ga", 0.5002, 0.8329, 0.0523], ["Ga", 0.5012, 0.3335, 0.0526], ["Ga", 0.6663, 0.6679, 0.0526], ["Ga", 0.8335, 0.9957, 0.0539], ["Ga", 0.6621, 0.166, 0.0536], ["Ga", 0.8311, 0.4995, 0.0523], ["Ga", 0.9972, 0.8315, 0.0531], ["Ga", 0.0031, 0.337, 0.0544], ["N", 0.0, 0.5, 0.0665], ["N", 0.1667, 0.8333, 0.0665], ["N", 0.0, 0.0, 0.0665], ["N", 0.1667, 0.3333, 0.0665], ["N", 0.3333, 0.6667, 0.0665], ["N", 0.3333, 0.1667, 0.0665], ["N", 0.5, 0.5, 0.0665], ["N", 0.6667, 0.8333, 0.0665], ["N", 0.5, 0.0, 0.0665], ["N", 0.6667, 0.3333, 0.0665], ["N", 0.8333, 0.6667, 0.0665], ["N", 0.8333, 0.1667, 0.0665], ["Ga", 0.0, 0.5, 0.1067], ["Ga", 0.1667, 0.8333, 0.1067], ["Ga", 0.0, 0.0, 0.1067], ["Ga", 0.1667, 0.3333, 0.1067], ["Ga", 0.3333, 0.6667, 0.1067], ["Ga", 0.3333, 0.1667, 0.1067], ["Ga", 0.5, 0.5, 0.1067], ["Ga", 0.6667, 0.8333, 0.1067], ["Ga", 0.5, 0.0, 0.1067], ["Ga", 0.6667, 0.3333, 0.1067], ["Ga", 0.8333, 0.6667, 0.1067], ["Ga", 0.8333, 0.1667, 0.1067], ["N", 0.1667, 0.6667, 0.1198], ["N", 0.3333, 1.0, 0.1198], ["N", 0.1667, 0.1667, 0.1198], ["N", 0.3333, 0.5, 0.1198], ["N", 0.5, 0.8333, 0.1198], ["N", 0.5, 0.3333, 0.1198], ["N", 0.6667, 0.6667, 0.1198], ["N", 0.8333, 1.0, 0.1198], ["N", 0.6667, 0.1667, 0.1198], ["N", 0.8333, 0.5, 0.1198], ["N", 0.0, 0.8333, 0.1198], ["N", 1.0, 0.3333, 0.1198], ["Ga", 0.1667, 0.6667, 0.16], ["Ga", 0.3333, 1.0, 0.16], ["Ga", 0.1667, 0.1667, 0.16], ["Ga", 0.3333, 0.5, 0.16], ["Ga", 0.5, 0.8333, 0.16], ["Ga", 0.5, 0.3333, 0.16], ["Ga", 0.6667, 0.6667, 0.16], ["Ga", 0.8333, 1.0, 0.16], ["Ga", 0.6667, 0.1667, 0.16], ["Ga", 0.8333, 0.5, 0.16], ["Ga", 0.0, 0.8333, 0.16], ["Ga", 1.0, 0.3333, 0.16], ["N", 0.0, 0.5, 0.1732], ["N", 0.1667, 0.8333, 0.1732], ["N", 0.0, 0.0, 0.1732], ["N", 0.1667, 0.3333, 0.1732], ["N", 0.3333, 0.6667, 0.1732], ["N", 0.3333, 0.1667, 0.1732], ["N", 0.5, 0.5, 0.1732], ["N", 0.6667, 0.8333, 0.1732], ["N", 0.5, 0.0, 0.1732], ["N", 0.6667, 0.3333, 0.1732], ["N", 0.8333, 0.6667, 0.1732], ["N", 0.8333, 0.1667, 0.1732], ["Ga", 0.0, 0.5, 0.2134], ["Ga", 0.1667, 0.8333, 0.2134], ["Ga", 0.0, 0.0, 0.2134], ["Ga", 0.1667, 0.3333, 0.2134], ["Ga", 0.3333, 0.6667, 0.2134], ["Ga", 0.3333, 0.1667, 0.2134], ["Ga", 0.5, 0.5, 0.2134], ["Ga", 0.6667, 0.8333, 0.2134], ["Ga", 0.5, 0.0, 0.2134], ["Ga", 0.6667, 0.3333, 0.2134], ["Ga", 0.8333, 0.6667, 0.2134], ["Ga", 0.8333, 0.1667, 0.2134], ["N", 0.1667, 0.6667, 0.2265], ["N", 0.3333, 1.0, 0.2265], ["N", 0.1667, 0.1667, 0.2265], ["N", 0.3333, 0.5, 0.2265], ["N", 0.5, 0.8333, 0.2265], ["N", 0.5, 0.3333, 0.2265], ["N", 0.6667, 0.6667, 0.2265], ["N", 0.8333, 1.0, 0.2265], ["N", 0.6667, 0.1667, 0.2265], ["N", 0.8333, 0.5, 0.2265], ["N", 0.0, 0.8333, 0.2265], ["N", 1.0, 0.3333, 0.2265], ["H", 0.3333, 1.0, 0.2474], ["H", 0.1667, 0.1667, 0.2474], ["H", 0.3333, 0.5, 0.2474], ["H", 0.5, 0.8333, 0.2474], ["H", 0.6667, 0.6667, 0.2474], ["H", 0.6667, 0.1667, 0.2474], ["H", 0.8333, 0.5, 0.2474], ["H", 0.0, 0.8333, 0.2474], ["H", 1.0, 0.3333, 0.2474], ["Zr", 0.6708, 0.6916, 0.762], ["La", 0.4871, 0.151, 0.9284], ["O", 0.6317, 0.2106, 0.7873], ["La", 0.9308, 0.2128, 0.8765], ["N", 0.5308, 0.9852, 0.7275], ["O", 0.107, 0.2921, 0.9634], ["O", 0.7573, 0.8103, 0.8599], ["La", 0.1169, 0.7745, 0.6441], ["O", 0.7155, 0.1896, 0.6628], ["O", 0.4742, 0.7044, 0.7652], ["La", 0.6722, 0.6179, 0.6381], ["O", 0.2245, 0.3486, 0.7743], ["O", 0.9331, 0.7476, 0.6754], ["N", 0.6915, 0.9003, 0.9594], ["N", 0.372, 0.6396, 0.9602], ["O", 0.1572, 0.3083, 0.6175], ["O", 0.3271, 0.1693, 0.6133], ["La", 0.4872, 0.4964, 0.9373], ["N", 0.2663, 0.6538, 0.8275], ["La", 0.7469, 0.1507, 0.7091], ["La", 0.257, 0.494, 0.6494], ["La", 0.1617, 0.8552, 0.8943], ["O", 0.6892, 0.8439, 0.6159], ["N", 0.137, 0.3272, 0.8538], ["O", 0.1402, 0.9699, 0.8562], ["La", 0.0149, 0.5286, 0.8255], ["N", 0.3244, 0.9667, 0.7815], ["La", 0.2787, 0.2233, 0.8633], ["La", 0.8768, 0.8782, 0.703], ["O", 0.9261, 0.3515, 0.9133], ["La", 0.8451, 0.4019, 0.6383], ["La", 0.8292, 0.4936, 0.9316], ["O", 0.0122, 0.0084, 0.6166], ["O", 0.0197, 0.1042, 0.6721], ["O", 0.57, 0.7068, 0.9124], ["La", 0.6106, 0.2245, 0.8352], ["La", 0.7705, 0.4336, 0.7686], ["O", 0.6404, 0.6914, 0.7196], ["O", 0.0979, 0.9835, 0.7249], ["O", 0.7467, 0.1112, 0.845], ["O", 0.1002, 0.0591, 0.792], ["N", 0.6776, 0.2852, 0.9582], ["La", 0.1622, 0.2249, 0.7133], ["Zr", 0.1797, 0.1464, 0.6421], ["O", 0.6001, 0.4095, 0.9088], ["O", 0.7844, 0.6488, 0.96], ["La", 0.0687, 0.8356, 0.7653], ["O", 0.5016, 0.0199, 0.6144], ["O", 0.0111, 0.5336, 0.9634], ["Zr", 0.4822, 0.8147, 0.9356], ["La", 0.9968, 0.1884, 0.782], ["O", 0.2459, 0.0828, 0.9108], ["La", 0.2136, 0.5587, 0.7555], ["O", 0.6304, 0.0295, 0.9129], ["O", 0.6381, 0.4309, 0.6675], ["N", 0.0564, 0.5544, 0.6605], ["La", 0.159, 0.5049, 0.9351], ["La", 0.4707, 0.7552, 0.7084], ["La", 0.3554, 0.2022, 0.778], ["O", 0.4535, 0.965, 0.96], ["La", 0.503, 0.4498, 0.7015], ["O", 0.2488, 0.0282, 0.6621], ["La", 0.9358, 0.8854, 0.8258], ["O", 0.8443, 0.6687, 0.7458], ["O", 0.4027, 0.2428, 0.8245], ["O", 0.464, 0.4904, 0.8556], ["O", 0.3077, 0.6761, 0.6155], ["La", 0.9638, 0.587, 0.7045], ["La", 0.5276, 0.9606, 0.774], ["O", 0.9669, 0.0928, 0.9152], ["O", 0.7844, 0.4474, 0.8475], ["O", 0.3408, 0.2146, 0.9605], ["O", 0.4871, 0.6372, 0.6663], ["La", 0.4994, 0.8463, 0.6409], ["O", 0.7102, 0.9317, 0.6806], ["N", 0.3045, 0.7353, 0.907], ["O", 0.9921, 0.4296, 0.7824], ["O", 0.7956, 0.8609, 0.7848], ["O", 0.4796, 0.5161, 0.614], ["O", 0.2884, 0.4882, 0.7149], ["O", 0.8004, 0.3762, 0.7256], ["La", 0.4978, 0.1895, 0.6448], ["O", 0.3796, 0.2376, 0.7254], ["N", 0.5815, 0.5028, 0.7804], ["O", 0.9417, 0.1541, 0.7354], ["La", 0.6968, 0.5812, 0.8692], ["O", 0.0288, 0.9925, 0.9613], ["La", 0.4088, 0.5167, 0.8086], ["La", 0.3075, 0.9648, 0.7109], ["La", 0.3119, 0.565, 0.8719], ["O", 0.353, 0.8408, 0.6743], ["O", 0.8549, 0.2299, 0.6113], ["La", 0.275, 0.8892, 0.8268], ["Zr", 0.1566, 0.168, 0.9369], ["O", 0.3019, 0.3123, 0.6684], ["O", 0.4513, 0.034, 0.8625], ["O", 0.6465, 0.3529, 0.6122], ["O", 0.2682, 0.3647, 0.9155], ["O", 0.8852, 0.6489, 0.6146], ["N", 0.4054, 0.7436, 0.8345], ["La", 0.7994, 0.1461, 0.9452], ["La", 0.843, 0.0616, 0.6407], ["N", 0.0196, 0.7338, 0.8127], ["La", 0.5815, 0.9049, 0.8661], ["La", 0.8269, 0.8416, 0.9295], ["N", 0.1639, 0.722, 0.7321], ["O", 0.9217, 0.7091, 0.9033]]}, "definitions": "The barrier for holes is the channel's valence edge less the insulator's, and that for electrons is the insulator's conduction edge less the channel's. By our own rule, the glass's valence edge passes over one filled level for every 20 anions, which in oxides usually puts it 0.2 to 0.7 eV under the highest, and with nitrogen can put it further. Its conduction edge passes over up to as many empty levels that are spread over fewer than ten atoms.", "run_times": ["r²SCAN and HSE06 on the channel's crystal (4 atoms): 11 s on 16 vCPUs (Intel Xeon).", "melt, quench and vibrations of the glass with PET-MAD, 6 runs (94 atoms): 1,153 to 1,709 s each on 4 vCPUs (AMD EPYC).", "r²SCAN relaxation of the glass in the DFT code, 6 runs (94 atoms): 310 to 923 s each on 16 vCPUs (Intel Xeon).", "levels of the glass in the DFT code, once with HSE06 and twice with dielectric-dependent PBE0, 6 runs (94 atoms): 392 to 579 s each on 16 vCPUs (Intel Xeon).", "melt and quench of the insulator on the channel with PET-MAD, 10 runs (275 atoms): 778 to 1,650 s each on 16 vCPUs (AMD EPYC, Intel Xeon).", "r²SCAN relaxation of the stack in the DFT code, 10 runs (365 atoms): 653 to 1,180 s each on 16 vCPUs (AMD EPYC, Intel Xeon)."]}